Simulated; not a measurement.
{"film": "amorphous InGaZnO₄ of low density (4.75 g/cm³)", "defect": "none", "method": "Plane-wave PAW DFT in VASP 6.6.1, with the potentials In_d, Ga_d_GW, Zn, O and H, at 450 eV, in a periodic amorphous cell of about 72 metal atoms, made self-consistent at the one k-point (¼, ¼, ¼). Each run begins with a rough one in PBEsol, which in a charged cell gives a BRMIX warning, as it starts from neutral atoms. Every run is a single point at a structure that r²SCAN relaxed in our DFT code, in a cell that a learned potential had quenched. r²SCAN and LAK are meta-GGAs, and HSE06 is a screened hybrid. A shift is a core electron's binding energy, as XPS sees it, less its element's mean in the perfect cell. An initial-state shift has no hole, and is that of the depth of r²SCAN's 1s level, for the metals too. A shift with the hole comes from the cost in total energy of taking an electron from one atom's O 1s, In 3d, Ga 2p or Zn 2p shell and out of the cell, while the valence electrons relax, without spin, and the atoms and the other core electrons are held. That cost less the 1s level's depth is set against its mean over eight O, or two atoms of that metal, drawn at random from the perfect cell, and the difference is added to the initial-state shift. So a cell's drawn atoms of one element have the same mean shift in every method, and the methods' agreement on the metals is partly by construction. The crystals were relaxed in r²SCAN in VASP, and then run likewise. In, Ga and Zn count as bonded to O within 2.65, 2.35 and 2.5 Å, and to H within 2.45, 2.2 and 2.25, and H to O within 1.3.", "film's_making": "The film is modelled by 8 cubic, periodic and stoichiometric cells of 168 atoms, with no surface and no hydrogen of their own. A learned potential cooled each from a melt, at 10 K/ps from 1,900 to 700 K, in a swollen box that it then released, which left it less dense, with wider voids. r²SCAN relaxed the cells to zero pressure, though a cube keeps a shear stress of about 1 GPa, and aged them: it put a vacancy (neutral, and +2) or a proton at each O, or a hydride beside each metal atom, relaxed, undid that and relaxed again, and kept any form that was over 0.04 eV lower with no O–O or metal–metal bond. A wider search can still find lower ones. A sputtered or ALD film isn't made so, and its structure may differ.", "known_errors": "An initial-state shift can have the wrong sign beside a defect: in our first 450 or so defects, r²SCAN's hole added 0.4 to 1.0 eV at a hydroxyl, and took 0.3 to 1.0 eV from a metal with trapped electrons, 0.2 ± 0.1 from a hydride's metal and 0.1 ± 0.2 from an O beside a vacancy. Beside a charged defect that was alone, with no free carriers, the shifts would be roughly 0.2 eV higher for each positive charge and lower for each negative one, which can be 100% of them, and that isn't added. The few drawn atoms leave the zero of the shifts with a hole unsure by about 0.04 eV, or 8% of a shift of 0.5 eV. In five defects' cells, a cutoff of 600 eV or four k-points moved r²SCAN's shifts by at most 0.01 eV, or 2% of their mean size. Between gases, such shifts were within about 5% of those of PySCF with all electrons, though each metal had only two or three gases. No larger cell was tried, and no second code has repeated a film.", "lab_check": "Against hydroxyls' measured O 1s shifts in eight crystalline hydroxides and oxyhydroxides, r²SCAN's were 14% (0.16 eV) off on average, mostly too small, which passes our bar of 25%. LAK's and HSE06's were 12% off. In amorphous InGaZnO₄, ZnGa₂O₄ and ZnAl₂O₄, seven separations of O 1s from a metal's line, less the same in that metal's own oxide, were 92% (0.23 eV) off in r²SCAN, which misses that bar, though the sources themselves scatter by 0.1 to 0.3 eV. The shifts of metal–metal bonds in GaSe and InSe had the right sign and were 33% too small, but are too few for a test. No shift at a vacancy or a hydride was checked.", "series": "XPS shifts: perfect cells of amorphous InGaZnO₄ of low density (4.75 g/cm³)", "cell": {"name": "cell 1", "atoms": "In24 Ga24 Zn24 O96", "side_Å": 13.92, "film's_density_g/cm³": 4.75}, "atoms": [{"line": "In 3d of atom 5", "neighbours": "O at 2.05, 2.10, 2.12, 2.13 and 2.19 Å; nearest metal Ga at 2.84 Å", "initial-state_shift_in_r²SCAN_eV": -0.09, "shift_with_the_hole_eV": {"r²SCAN": -0.05, "LAK": -0.07, "HSE06": -0.04}}, {"line": "In 3d of atom 17", "neighbours": "O at 2.03, 2.07, 2.11, 2.23 and 2.40 Å; nearest metal Ga at 3.02 Å", "initial-state_shift_in_r²SCAN_eV": 0.02, "shift_with_the_hole_eV": {"r²SCAN": -0.02, "LAK": 0.0, "HSE06": -0.03}}, {"line": "Ga 2p of atom 29", "neighbours": "O at 1.81, 1.86, 1.86 and 1.88 Å; nearest metal Ga at 3.12 Å", "initial-state_shift_in_r²SCAN_eV": -0.03, "shift_with_the_hole_eV": {"r²SCAN": 0.0, "LAK": 0.0, "HSE06": 0.0}}, {"line": "Ga 2p of atom 45", "neighbours": "O at 1.82, 1.83, 1.84 and 1.88 Å; nearest metal Ga at 2.88 Å", "initial-state_shift_in_r²SCAN_eV": -0.28, "shift_with_the_hole_eV": {"r²SCAN": -0.3, "LAK": -0.31, "HSE06": -0.3}}, {"line": "Zn 2p of atom 48", "neighbours": "O at 1.90, 1.98, 1.99 and 2.16 Å; nearest metal Ga at 2.83 Å", "initial-state_shift_in_r²SCAN_eV": -0.18, "shift_with_the_hole_eV": {"r²SCAN": -0.17, "LAK": -0.19, "HSE06": -0.16}}, {"line": "Zn 2p of atom 64", "neighbours": "O at 1.93, 1.97, 2.03 and 2.05 Å; nearest metal Zn at 2.99 Å", "initial-state_shift_in_r²SCAN_eV": -0.52, "shift_with_the_hole_eV": {"r²SCAN": -0.53, "LAK": -0.51, "HSE06": -0.54}}, {"line": "O 1s of atom 72", "neighbours_(and_how_many_O_each_metal_has)": "Ga at 1.85 Å (4 O), In at 2.13 Å (5 O), In at 2.14 Å (5 O)", "initial-state_shift_in_r²SCAN_eV": -0.01, "shift_with_the_hole_eV": {"r²SCAN": -0.05, "LAK": -0.02, "HSE06": -0.05}}, {"line": "O 1s of atom 73", "neighbours_(and_how_many_O_each_metal_has)": "Ga at 1.83 Å (4 O), Ga at 1.84 Å (4 O), Zn at 1.99 Å (4 O)", "initial-state_shift_in_r²SCAN_eV": 0.3, "shift_with_the_hole_eV": {"r²SCAN": 0.54, "LAK": 0.54, "HSE06": 0.55}}, {"line": "O 1s of atom 78", "neighbours_(and_how_many_O_each_metal_has)": "Ga at 1.86 Å (4 O), Ga at 1.95 Å (4 O), In at 2.05 Å (5 O)", "initial-state_shift_in_r²SCAN_eV": 0.52, "shift_with_the_hole_eV": {"r²SCAN": 0.62, "LAK": 0.66, "HSE06": 0.66}}, {"line": "O 1s of atom 89", "neighbours_(and_how_many_O_each_metal_has)": "Ga at 1.82 Å (4 O), In at 2.08 Å (5 O), In at 2.18 Å (5 O)", "initial-state_shift_in_r²SCAN_eV": 0.18, "shift_with_the_hole_eV": {"r²SCAN": 0.17, "LAK": 0.17, "HSE06": 0.2}}, {"line": "O 1s of atom 121", "neighbours_(and_how_many_O_each_metal_has)": "Ga at 1.85 Å (4 O), Zn at 2.00 Å (4 O), In at 2.11 Å (5 O)", "initial-state_shift_in_r²SCAN_eV": -0.09, "shift_with_the_hole_eV": {"r²SCAN": -0.11, "LAK": -0.11, "HSE06": -0.12}}, {"line": "O 1s of atom 125", "neighbours_(and_how_many_O_each_metal_has)": "Zn at 1.86 Å (3 O), Zn at 1.93 Å (4 O), In at 2.05 Å (5 O)", "initial-state_shift_in_r²SCAN_eV": -0.08, "shift_with_the_hole_eV": {"r²SCAN": -0.14, "LAK": -0.16, "HSE06": -0.17}}, {"line": "O 1s of atom 133", "neighbours_(and_how_many_O_each_metal_has)": "In at 2.08 Å (4 O), In at 2.10 Å (5 O), In at 2.23 Å (5 O), In at 2.56 Å (6 O)", "initial-state_shift_in_r²SCAN_eV": 0.19, "shift_with_the_hole_eV": {"r²SCAN": -0.06, "LAK": -0.06, "HSE06": -0.05}}, {"line": "O 1s of atom 154", "neighbours_(and_how_many_O_each_metal_has)": "Ga at 1.83 Å (4 O), Zn at 2.00 Å (4 O), In at 2.08 Å (5 O)", "initial-state_shift_in_r²SCAN_eV": -0.37, "shift_with_the_hole_eV": {"r²SCAN": -0.33, "LAK": -0.37, "HSE06": -0.37}}], "initial-state_shifts_of_all_its_atoms_in_r²SCAN_eV": {"In": {"atoms": 24, "standard_deviation": 0.27, "least": -0.42, "most": 0.53, "mean_by_neighbours,_where_three_or_more_have_them": {"the 18 with 5 O": -0.01, "the 4 with 6 O": -0.1}}, "Ga": {"atoms": 24, "standard_deviation": 0.27, "least": -0.44, "most": 0.57, "mean_by_neighbours,_where_three_or_more_have_them": {"the 22 with 4 O": -0.01}}, "Zn": {"atoms": 24, "standard_deviation": 0.4, "least": -0.52, "most": 0.85, "mean_by_neighbours,_where_three_or_more_have_them": {"the 4 with 3 O": 0.5, "the 19 with 4 O": -0.08}}, "O": {"atoms": 96, "standard_deviation": 0.39, "least": -0.77, "most": 1.22, "mean_by_neighbours,_where_three_or_more_have_them": {"the 7 with Ga2Zn": 0.06, "the 7 with GaZn2": -0.22, "the 9 with In2Ga": 0.04, "the 6 with In2GaZn": 0.14, "the 7 with In2Zn": -0.42, "the 5 with In3": -0.17, "the 11 with InGa2": 0.25, "the 18 with InGaZn": -0.15, "the 6 with InGaZn2": 0.13, "the 5 with InZn2": -0.35}}}, "mean_binding_energy_of_O_1s_less_a_metal_line's,_less_the_same_in_its_crystalline_oxide_eV": {"In 3d, against In₂O₃": {"r²SCAN": 0.05, "LAK": 0.08, "HSE06": 0.02}, "Ga 2p, against β-Ga₂O₃": {"r²SCAN": -0.29, "LAK": -0.25, "HSE06": -0.27}, "Zn 2p, against ZnO": {"r²SCAN": -0.43, "LAK": -0.38, "HSE06": -0.37}}, "mean_seconds_for_one_hole_on_16_vCPUs,_with_the_last_two_starting_from_r²SCAN's_orbitals": {"the start in PBEsol": 286, "r²SCAN": 409, "LAK": 468, "HSE06": 2367}, "run_times": ["r²SCAN ground state, with core levels and field gradients, in VASP (168 atoms): 685 s on 16 vCPUs (AMD EPYC).", "single points with a core hole in r²SCAN, then LAK, then HSE06, in VASP, 14 runs (168 atoms): 2,482 to 4,636 s each on 16 vCPUs (AMD EPYC, Intel Xeon).", "LAK ground state, with core levels and field gradients, in VASP (168 atoms): 886 s on 16 vCPUs (AMD EPYC).", "HSE06 ground state, with core levels and field gradients, in VASP (168 atoms): 2,347 s on 16 vCPUs (AMD EPYC)."]}